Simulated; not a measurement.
{"formula": "Na2Sr2Tl", "space_group": "I4/mmm", "property": "plasma frequency and Fermi velocity", "method": {"name": "r²SCAN", "program": "The DFT code and BoltzTraP2 26.3.1", "known_error": "In our tests on 28 metals, its plasma frequencies missed the measured ones by 13% in the median and were mostly too high, most of all in the magnets Fe and FeSn, at 1.7 and 2.6 times the measured."}, "notes": ["BoltzTraP2 interpolated the bands from 273 irreducible k-points. The sums over the Fermi surface are at 300 K, without spin–orbit coupling. The plasma frequency is Drude's, unscreened. All electrons are taken to have one mean free path λ, which isn't calculated. Correlations that make electrons heavier are left out."], "values": {"plasma_frequency_eV": 3.95, "rms_fermi_velocity_1e5_m_per_s": 6.29, "resistivity_times_mean_free_path_1e-16_ohm_m2": 21.1, "lowest_plasma_frequency_eV": 3.84, "highest_plasma_frequency_eV": 4.0, "resistivity_times_mean_free_path_along_best_axis_1e-16_ohm_m2": 20.7, "resistivity_times_mean_free_path_along_worst_axis_1e-16_ohm_m2": 21.4}, "structure": {"cell": {"a": 4.118, "c": 23.262}, "sites": [["Na", "4e", 0, 0, 0.2048], ["Sr", "4e", 0, 0, 0.4174], ["Tl", "2a", 0, 0, 0]], "relaxed_in": "r²SCAN", "starting_structure": "a calculated one from the Alexandria database"}, "ground_state": {"method": "r²SCAN", "program": "dft", "energy_above_hull_meV_per_atom": 19, "magnetic_order": "none"}, "notes_on_the_results": {"notes": ["The plasma frequency is 4.00 eV in the ab plane and 3.84 along c, with a root mean square of 3.95. On their own k-mesh, these sums have 0.60 states per eV and atom at the Fermi level.", "The resistivity times λ is 21.4 × 10⁻¹⁶ Ω m² in the ab plane and 20.7 along c, with a harmonic mean of 21.1."]}, "run_times": {"this_property": ["r²SCAN single point with band energies, 2 runs (5 atoms, 256 k-points): 12 s (bands at 51 k-points) and 22 s (bands at 106 k-points) on 4 vCPUs (Intel Xeon).", "r²SCAN single point with band energies, 3 runs (5 atoms, 256 k-points): from 6 s (bands at 320 k-points) to 10 s (bands at 273 k-points) on 16 vCPUs, summing to 23 s.", "BoltzTraP2, band interpolation and Boltzmann transport, 3 runs (5 atoms, 3 bands): from 5 s (273 irreducible k-points) to 7 s (106 irreducible k-points) on 4 vCPUs (AMD EPYC), summing to 18 s.", "Together these used 9.6 vCPU-minutes."]}}